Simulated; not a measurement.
{"formula": "Sb2O3", "space_group": "Fd-3m", "property": "relaxed structure and ground state", "method": {"name": "PBEsol", "program": "dft", "in_general": "The crystal is relaxed with density functional theory in a plane-wave PAW code, using PBEsol, a GGA functional, with spin. DFT starts from a learned potential's guess (PET-MAD or PET-OMat) where that lies near the starting structure, and from the starting structure too where the guess goes far. A few collinear magnetic orders are tried wherever a moment survives, and the relaxation keeps the starting symmetry unless such an order lowers it. All this is at 0 K, for perfectly ordered crystals, without zero-point energy, spin–orbit coupling, a Hubbard U or long-range dispersion forces."}, "structure": {"origin_choice": 2, "cell": {"a": 11.062}, "sites": [["Sb", "32e", 0.2418, 0.2418, 0.2418], ["O", "48f", 0.3156, 0.125, 0.125]], "relaxed_in": "PBEsol", "starting_structure": "a measured one from the Crystallography Open Database", "before_relaxation": {"space_group": "Fd-3m", "origin_choice": 2, "cell": {"a": 11.152}, "sites": [["Sb", "32e", 0.2397, 0.2397, 0.2397], ["O", "48f", 0.3113, 0.125, 0.125]]}}, "values": {"volume_Å3_per_atom": 16.92, "density_g_per_cm3": 5.72, "formation_energy_eV_per_atom": -1.321, "band_gap_eV": 2.96, "least_direct_gap_eV": 3.21, "magnetic_order": "none"}, "measured": ["Measured at an unlisted temperature: a = 11.152 Å (Svensson, Acta Crystallographica B, 1975; COD 9007609). The relaxed volume is 2.4% smaller. In the measured cell, the relaxed fractional coordinates put every atom within 0.05 Å of its measured place."], "notes_on_the_results": {"notes": ["Relaxed Sb₂O₃: space group Fd-3m, 20 atoms in the primitive cell, 16.92 Å³ per atom, 5.72 g/cm³", "Neighbours: Sb has 6 O (3 at 2.00 and 3 at 2.85 Å) [SbO₃ trigonal pyramid]. O has 4 Sb (2 at 2.00 and 2 at 2.85 Å, the nearest two 132° apart). The shortest Sb–Sb distance is 3.65 Å.", "The strongest bonds, judged by their lengths, form separate Sb₄O₆ groups, and the shortest contact between those is Sb–O at 2.85 Å.", "Formation energy: −1.321 eV per atom, from rhombohedral Sb (space group R-3m) and O₂ molecules.", "Magnetism: no moments survive from a start with parallel spins.", "Band gap (PBEsol): 2.96 eV, indirect, from a point near k = (0.62, 0.62, 0) to Γ. The least direct gap is 3.21 eV, at Γ. Here k is in the reciprocal axes of the conventional cell."]}, "run_times": {"this_calculation": ["PBEsol single point (20 atoms, 3×3×3 k-mesh, spin-polarised): 7 s on 4 vCPUs (AMD EPYC).", "PBEsol relaxation, 2 runs (20 atoms): 5 s (5×5×5 k-mesh, 2 steps) and 7 s (3×3×3 k-mesh, 7 steps) on 4 vCPUs (AMD EPYC).", "PBEsol single point with band energies, 2 runs (20 atoms, 3×3×3 k-mesh): 5 s (bands at 13 k-points) and 6 s (bands at 21 k-points) on 4 vCPUs (AMD EPYC).", "Together these used 2.0 vCPU-minutes."]}}